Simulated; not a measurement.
{"series": "Core levels after a step on α-cristobalite SiO₂(101) with 4.9 single silanols per nm²: first HfL₄ binds at O–H and loses L as HL; and in this step an H atom takes the grafted group's L, as HL", "what_changes": "the ligand L", "about": "These values are gathered from the members' own records, and the series may have further members that aren't given here. A pair of members is compared in the methods that have both. The methods disagree on it if two put it in opposite orders, each by more than any stated margin, and it's otherwise too close to tell if one is within that margin. Signs are counted likewise. A percentage is null where the mean size is within the margin. Agreement between methods doesn't show that they're right.", "quantities": [{"quantity": "Hf 4f7/2 binding energy from the clean face's vacuum level, in eV", "methods_and_checks": ["Plane-wave PAW DFT in VASP 6.6.1, as the difference of total energies with and without a core hole, corrected on a surface for the hole's periodic images. Each functional takes the same structure, which r²SCAN+rVV10 in our DFT code relaxed, mostly from a learned potential's proposal. Each element's binding energies are tied to one measured line, so the functionals' agreement on their size shows little, and it's their changes between members that test them. The runs have a frozen core, and on our test molecules r²SCAN's 2p shifts of Al, Si, P and S were on average 6 to 7% larger than all-electron PySCF's, by up to 0.6 eV, and some metals' were off by as large a share or more. A small shift whose initial- and final-state parts nearly cancel can be off by a larger one. A member with unlike atoms of an element gives the sort that its note names. Unless the quantity names an element, that atom can be of another element from one member to the next, as the one that binds comes first. Outside metals each face has its own zero, its vacuum level, so a change of binding energy between faces includes that of their potentials, and spectra wouldn't show it as it stands. Members can differ in their site and coverage, and their own records have the known errors."], "members": [{"member": "Cl", "note": "4f7/2 of Hf in Cl2Hf, bonded to 2 Cl, and to 2 O of the surface; its own record has a doubt; its sort is unchecked against measurements", "r²SCAN": 22.22, "HSE06": 22.15, "PBEsol": 22.02}, {"member": "NEtMe", "note": "4f7/2 of Hf in C6H16HfN2, bonded to 2 N, and to 2 O of the surface; its own record has a doubt; its sort is unchecked against measurements", "r²SCAN": 20.8, "HSE06": 20.72, "PBEsol": 20.71}, {"member": "NEt₂", "note": "4f7/2 of Hf in C8H20HfN2, bonded to 2 N, and to 2 O of the surface; its own record has a doubt; its sort is unchecked against measurements", "r²SCAN": 20.46, "HSE06": 20.39, "PBEsol": 20.33}], "agreement": {"margin": 0.1, "all methods": {"on_each_member's_sign": {"agree": 3, "disagree": 0}, "on_each_pair's_order": {"agree": 3, "disagree": 0}}, "HSE06 against r²SCAN": {"on_each_member's_sign": {"agree": 3, "disagree": 0}, "on_each_pair's_order": {"agree": 3, "disagree": 0}, "mean_difference": -0.0733, "mean_absolute_difference_as_percent_of_the_mean_size": 0.3, "mean_absolute_difference_in_changes_between_members_as_percent_of_their_mean_size": 0.6}, "PBEsol against r²SCAN": {"on_each_member's_sign": {"agree": 3, "disagree": 0}, "on_each_pair's_order": {"agree": 3, "disagree": 0}, "mean_difference": -0.14, "mean_absolute_difference_as_percent_of_the_mean_size": 0.7, "mean_absolute_difference_in_changes_between_members_as_percent_of_their_mean_size": 6.2}}}, {"quantity": "shift from the substrate's own line, of a surface atom that the species has changed, in eV", "methods_and_checks": ["Plane-wave PAW DFT in VASP 6.6.1, as the difference of total energies with and without a core hole, corrected on a surface for the hole's periodic images. Each functional takes the same structure, which r²SCAN+rVV10 in our DFT code relaxed, mostly from a learned potential's proposal. Each element's binding energies are tied to one measured line, so the functionals' agreement on their size shows little, and it's their changes between members that test them. The runs have a frozen core, and on our test molecules r²SCAN's 2p shifts of Al, Si, P and S were on average 6 to 7% larger than all-electron PySCF's, by up to 0.6 eV, and some metals' were off by as large a share or more. A small shift whose initial- and final-state parts nearly cancel can be off by a larger one. A member with unlike atoms of an element gives the sort that its note names. Unless the quantity names an element, that atom can be of another element from one member to the next, as the one that binds comes first. Outside metals each face has its own zero, its vacuum level, so a change of binding energy between faces includes that of their potentials, and spectra wouldn't show it as it stands. Members can differ in their site and coverage, and their own records have the known errors."], "members": [{"member": "Cl", "note": "1s of surface O bonded to Si, and to Hf of the species; its sort is unchecked against measurements", "r²SCAN": -1.05, "HSE06": -1.06, "PBEsol": -0.94}, {"member": "NEtMe", "note": "1s of surface O bonded to Si, and to Hf of the species; its sort is unchecked against measurements", "r²SCAN": -1.7, "HSE06": -1.71, "PBEsol": -1.55}, {"member": "NEt₂", "note": "1s of surface O bonded to Si, and to Hf of the species; its sort is unchecked against measurements", "r²SCAN": -1.63, "HSE06": -1.64, "PBEsol": -1.53}], "agreement": {"margin": 0.1, "all methods": {"on_each_member's_sign": {"agree": 3, "disagree": 0}, "on_each_pair's_order": {"agree": 2, "disagree": 0, "too_close_to_tell": 1}}, "HSE06 against r²SCAN": {"on_each_member's_sign": {"agree": 3, "disagree": 0}, "on_each_pair's_order": {"agree": 2, "disagree": 0, "too_close_to_tell": 1}, "mean_difference": -0.01, "mean_absolute_difference_as_percent_of_the_mean_size": 0.7, "mean_absolute_difference_in_changes_between_members_as_percent_of_their_mean_size": 0.0}, "PBEsol against r²SCAN": {"on_each_member's_sign": {"agree": 3, "disagree": 0}, "on_each_pair's_order": {"agree": 2, "disagree": 0, "too_close_to_tell": 1}, "mean_difference": 0.12, "mean_absolute_difference_as_percent_of_the_mean_size": 8.2, "mean_absolute_difference_in_changes_between_members_as_percent_of_their_mean_size": 7.7}}}, {"quantity": "N 1s binding energy from the clean face's vacuum level, in eV", "methods_and_checks": ["Plane-wave PAW DFT in VASP 6.6.1, as the difference of total energies with and without a core hole, corrected on a surface for the hole's periodic images. Each functional takes the same structure, which r²SCAN+rVV10 in our DFT code relaxed, mostly from a learned potential's proposal. Each element's binding energies are tied to one measured line, so the functionals' agreement on their size shows little, and it's their changes between members that test them. The runs have a frozen core, and on our test molecules r²SCAN's 2p shifts of Al, Si, P and S were on average 6 to 7% larger than all-electron PySCF's, by up to 0.6 eV, and some metals' were off by as large a share or more. A small shift whose initial- and final-state parts nearly cancel can be off by a larger one. A member with unlike atoms of an element gives the sort that its note names. Unless the quantity names an element, that atom can be of another element from one member to the next, as the one that binds comes first. Outside metals each face has its own zero, its vacuum level, so a change of binding energy between faces includes that of their potentials, and spectra wouldn't show it as it stands. Members can differ in their site and coverage, and their own records have the known errors."], "members": [{"member": "NEtMe", "note": "1s of N in C6H16HfN2, bonded to 2 C and Hf; its sort is unchecked against measurements", "r²SCAN": 402.84, "HSE06": 402.87, "PBEsol": 403.1}, {"member": "NEt₂", "note": "1s of N in C8H20HfN2, bonded to 2 C and Hf; its sort is unchecked against measurements", "r²SCAN": 402.55, "HSE06": 402.59, "PBEsol": 402.79}], "agreement": {"margin": 0.1, "all methods": {"on_each_member's_sign": {"agree": 2, "disagree": 0}, "on_each_pair's_order": {"agree": 1, "disagree": 0}}, "HSE06 against r²SCAN": {"on_each_member's_sign": {"agree": 2, "disagree": 0}, "on_each_pair's_order": {"agree": 1, "disagree": 0}, "mean_difference": 0.035, "mean_absolute_difference_as_percent_of_the_mean_size": 0.0, "mean_absolute_difference_in_changes_between_members_as_percent_of_their_mean_size": 3.4}, "PBEsol against r²SCAN": {"on_each_member's_sign": {"agree": 2, "disagree": 0}, "on_each_pair's_order": {"agree": 1, "disagree": 0}, "mean_difference": 0.25, "mean_absolute_difference_as_percent_of_the_mean_size": 0.1, "mean_absolute_difference_in_changes_between_members_as_percent_of_their_mean_size": 6.9}}}, {"quantity": "C 1s binding energy from the clean face's vacuum level, in eV", "methods_and_checks": ["Plane-wave PAW DFT in VASP 6.6.1, as the difference of total energies with and without a core hole, corrected on a surface for the hole's periodic images. Each functional takes the same structure, which r²SCAN+rVV10 in our DFT code relaxed, mostly from a learned potential's proposal. Each element's binding energies are tied to one measured line, so the functionals' agreement on their size shows little, and it's their changes between members that test them. The runs have a frozen core, and on our test molecules r²SCAN's 2p shifts of Al, Si, P and S were on average 6 to 7% larger than all-electron PySCF's, by up to 0.6 eV, and some metals' were off by as large a share or more. A small shift whose initial- and final-state parts nearly cancel can be off by a larger one. A member with unlike atoms of an element gives the sort that its note names. Unless the quantity names an element, that atom can be of another element from one member to the next, as the one that binds comes first. Outside metals each face has its own zero, its vacuum level, so a change of binding energy between faces includes that of their potentials, and spectra wouldn't show it as it stands. Members can differ in their site and coverage, and their own records have the known errors."], "members": [{"member": "NEtMe", "note": "1s of C in C6H16HfN2, bonded to 2 H, N and C; its sort is unchecked against measurements", "r²SCAN": 290.84, "HSE06": 290.87, "PBEsol": 290.88}, {"member": "NEt₂", "note": "1s of C in C8H20HfN2, bonded to 2 H, N and C; the mean of 3 at 290.49 and 1 at 291.01 in r²SCAN; its sort is unchecked against measurements", "r²SCAN": 290.62, "HSE06": 290.65, "PBEsol": 290.64}], "agreement": {"margin": 0.1, "all methods": {"on_each_member's_sign": {"agree": 2, "disagree": 0}, "on_each_pair's_order": {"agree": 1, "disagree": 0}}, "HSE06 against r²SCAN": {"on_each_member's_sign": {"agree": 2, "disagree": 0}, "on_each_pair's_order": {"agree": 1, "disagree": 0}, "mean_difference": 0.03, "mean_absolute_difference_as_percent_of_the_mean_size": 0.0, "mean_absolute_difference_in_changes_between_members_as_percent_of_their_mean_size": 0.0}, "PBEsol against r²SCAN": {"on_each_member's_sign": {"agree": 2, "disagree": 0}, "on_each_pair's_order": {"agree": 1, "disagree": 0}, "mean_difference": 0.03, "mean_absolute_difference_as_percent_of_the_mean_size": 0.0, "mean_absolute_difference_in_changes_between_members_as_percent_of_their_mean_size": 9.1}}}]}